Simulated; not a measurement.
{"what": "One He atom of 15 eV hits bare W(100), along the normal, as an ion from a plasma would", "aimed_at": "point 28 of an evenly scattered sequence", "series": "Other records change one of the energy, the projectile, the angle, the aim and the surface.", "method": "Born–Oppenheimer dynamics on r²SCAN forces from plane-wave PAW DFT in VASP, at a cutoff of 400 eV, with the PAW files W_sv_GW and He_GW, one k-point off Γ, Gaussian smearing of 0.2 eV and no dipole correction. Our script moved the atoms by velocity Verlet, with a varying time step. The slab was relaxed in r²SCAN, to forces of 0.04 eV/Å, and starts at rest, with no thermal or zero-point motion. The He arrives as a neutral atom with 15 eV far from the surface, and stands for an ion that has been neutralised on its way in. The atoms at the slab's back are on weak springs, with friction and a mass of at least 16 daltons, so that they take up the shock as a deep solid would. Atoms over 3.6 Å to the side of the first contact have a weaker friction, which takes up what would have spread sideways, unless the projectile has touched them or they're off their sites. Spin-polarised states are tried as atoms come loose, but only for H and for those with two or more unpaired electrons when free, and not always for fast ones, which can be taken out from 1 Å beyond a bond's length. If a trial's state is lower, and the atom or group that gains the moment is loose, that gets the difference back as motion, having been pulled back by too high a state. Otherwise the difference is lost. Whatever comes clear of the slab is taken out of the cell, and its energy is corrected for the rest of its way by calculating it and the slab apart. The run ends 60 fs after the last atom had 1 eV or was on its way out, or at a limit of time or steps. It goes on for up to 510 fs after the hardest collision while a halogen, or a projectile heavier than He, is driven in and most of the energy is potential, since it may then rebound. If a bond has changed, an atom other than H is over 2 Å from its place, or the slab has gained or lost an atom, it's then relaxed with its back held, which is a sudden quench.", "surface": "The slab was cut from the bulk crystal, with 7 atomic layers. The lowest 2 are held at the bulk's places. The cell is narrower than the usual one, in which the electrons converged too slowly. That should matter little, since He of this energy hardly moves W. For this impact it was thickened by 1.6 Å of its crystal. The cell is W₆₄, over 80 Å², and 11.1 Å thick. Here only 8 atoms count as its back, and the rest are free. In r²SCAN its top layer relaxed into the c(2×2) zigzag, with its atoms 0.28 Å to either side of their ideal places.", "known_errors": "This is one trajectory, and no yield or mean. The first collision changes smoothly with the aim and the energy, but what leaves and what damage stays can change wholly with a shift of a few tenths of an Å, as a real surface's vibrations would bring. The surface is undamaged, where one under a plasma is soon disordered. The electrons stay in their ground state, so an ion's neutralisation energy and any heating of the electrons are left out. Along the part of its path that lies no more than 1 Å outside the slab, Lindhard and Scharff's formula puts the projectile's loss to them at 0.6 eV (4% of its energy), which is only a rough guide for so slow an atom. The usual cells' sizes and frictions were tested with the learned potential NEP89 and a ZBL repulsion, on 780 impacts of Ar at 25 to 75 eV on 13 surfaces, against cells of about 800 to 1,500 atoms, which for the amorphous ones were wider but no deeper. The projectile's fate was the same in 97%, and the energy that it kept differed by a mean 0.4% of the impact's. Where either cell lost an atom off its top, both lost as many in about 70%. The counts of broken bonds differed by 28% of their mean. In r²SCAN this method passed our check against measured scattering and trapping of noble gases on Pt and W, which doesn't test damage or sputtering. For Xe of 4 to 14 eV on Pt(111), the 89 of 96 trajectories that left at the measured angles lost a mean 47% of their energy, against 53% measured at 800 K (Rettner, Barker and Bethune, Phys. Rev. Lett. 67, 2183 (1991), read off a later replot). Their mean error was 11% of the loss, and 34% of its larger changes, of which 94% had the right sign. That met the mark that we had set beforehand. Of He atoms of 8, 15 and 25 eV on W(100), in a narrower cell of 64 atoms with the c(2×2) reconstruction, 0 of 32, 4 of 32, 9 of 32 weren't reflected, which a thin slab and a short run overstate, against 1%, 6%, 20% measured (van Gorkum and Kornelsen, Radiat. Eff. 52, 25 (1980)). That met the mark that we had set beforehand.", "depths": "Depths count down from the host's top, which is the highest atom of its own elements in the slab at rest, outside any loose molecule, and are negative above that. Bonds are judged by distance.", "first_atoms_near_the_line_of_flight_in_r²SCAN": [{"atom": "W", "depth_Å": 0.0, "off_the_line_by_Å": 0.7, "bonded_to": "9 W", "its_shortest_bond_Å": 2.49, "Bader_charge_e": -0.11}, {"atom": "W", "depth_Å": 1.5, "off_the_line_by_Å": 1.64, "bonded_to": "13 W", "its_shortest_bond_Å": 2.49, "Bader_charge_e": 0.07}, {"atom": "W", "depth_Å": 3.1, "off_the_line_by_Å": 0.61, "bonded_to": "14 W", "its_shortest_bond_Å": 2.71, "Bader_charge_e": 0.02}, {"atom": "W", "depth_Å": 4.66, "off_the_line_by_Å": 1.63, "bonded_to": "14 W", "its_shortest_bond_Å": 2.72, "Bader_charge_e": 0.03}], "outcome_in_r²SCAN": "The He is reflected, and keeps 14.41 eV (96.0% of its energy). Nothing else leaves within 110 fs. No bond is left broken or new.", "the_trajectory_in_r²SCAN": {"fs": 110, "steps": 110, "the_projectile's_greatest_depth_Å": -0.77, "its_closest_approaches_Å": {"W": 1.18}, "what_came_clear": [{"what": "He", "through": "the top", "clear_after_fs": 48, "kinetic_energy_far_away_eV": 14.41, "degrees_from_the_normal": 65, "turned_by_degrees": 115, "cost_of_the_rest_of_its_way_when_taken_out_eV": -0.01}], "greatest_kinetic_energy_of_one_of_the_slab's_atoms_eV": {"W": {"in_the_trajectory": 0.58, "from_a_head-on_collision_of_two_free_atoms": 1.25}}, "where_the_energy_is_at_the_end_eV": {"the_motion_of_all_that_left": 14.41, "the_motion_of_all_that_stayed": 0.22, "potential_energy": 0.38, "taken_up_by_friction": 0.03, "lost_by_the_total's_error": -0.03}, "some_steps": {"columns": ["fs", "the projectile's depth, Å", "its kinetic energy, eV", "its nearest atom, Å", "the slab's kinetic energy, eV", "the potential energy, eV"], "rows": [[0.5, -3.42, 14.98, "W 3.49", 0.0, 0.02], [2.9, -2.77, 14.91, "W 2.86", 0.0, 0.09], [5.3, -2.12, 14.77, "W 2.23", 0.0, 0.23], [7.8, -1.47, 13.74, "W 1.63", 0.0, 1.25], [10.6, -0.89, 5.05, "W 1.18", 0.11, 9.97], [11.1, -0.83, 4.93, "W 1.18", 0.2, 10.0], [13.9, -0.79, 12.34, "W 1.65", 0.57, 2.1], [16.6, -0.86, 12.68, "W 2.02", 0.59, 1.77], [24.4, -1.32, 13.55, "W 1.99", 0.55, 0.95], [32.0, -2.03, 13.94, "W 2.61", 0.46, 0.64], [39.5, -2.82, 14.31, "W 2.91", 0.35, 0.39], [46.9, -3.64, 14.39, "W 3.84", 0.26, 0.38], [92.4, null, null, null, 0.24, 0.36]]}}, "the_hardest_collision": {"about": "The step with the greatest force on the projectile, before anything had left. Its potential energy counts from the slab at rest and the projectile far away, and is a single point in each method on r²SCAN's structures. ", "fs": 10.6, "depth_Å": -0.89, "nearest_atom": "W", "distance_Å": 1.18, "r²SCAN_force_eV_per_Å": 45.6, "the_projectile's_kinetic_energy_eV": 5.05, "potential_energy_eV": {"r²SCAN": 9.97, "r²SCAN+rVV10": 9.94, "PBEsol": 9.6, "RPBE": 10.33}, "the_methods'_spread": "0.73 eV, which is 5% of the impact's energy"}, "starting_structure": {"about": "36 atoms at and beneath the first contact, relaxed in r²SCAN. All places are in Cartesian Å, with x and y from the aim, and z from the host's top. The line of flight crosses x = y = 0 at z = 2.00.", "cell": [[0.0, 8.942, 0.0], [-8.942, -4.471, 0.0], [0.0, 0.0, 25.1]], "atoms": ["W 0.61 -0.33 0.00", "W -1.65 -2.01 0.00", "W -1.65 2.46 0.00", "W 2.82 -2.01 0.00", "W 2.82 2.47 0.00", "W -3.86 -0.33 0.00", "W 0.61 4.14 0.00", "W 5.08 -0.33 0.00", "W -1.64 -0.01 -1.50", "W 0.60 2.15 -1.50", "W 0.60 -2.32 -1.50", "W 2.83 -0.01 -1.50", "W -3.87 2.15 -1.50", "W -3.87 -2.32 -1.50", "W -1.64 4.46 -1.50", "W 2.84 4.46 -1.50", "W 0.61 -0.06 -3.10", "W -1.63 2.20 -3.10", "W -1.63 -2.27 -3.10", "W 2.84 2.20 -3.10", "W 2.84 -2.27 -3.10", "W -3.86 -0.06 -3.10", "W 0.61 4.41 -3.10", "W 5.08 -0.06 -3.10", "W -1.63 -0.04 -4.66", "W 0.61 2.19 -4.66", "W 0.61 -2.28 -4.66", "W 2.84 -0.04 -4.66", "W -3.86 2.19 -4.66", "W -3.86 -2.28 -4.66", "W -1.63 4.43 -4.66", "W 2.84 4.43 -4.66", "W 0.61 -0.05 -6.27", "W -1.62 2.19 -6.27", "W -1.62 -2.28 -6.27", "W 2.85 2.19 -6.27"]}, "run_times": ["r²SCAN relaxation in VASP, 3 runs (64 atoms): 2,251 to 3,655 s each on 32 vCPUs (AMD EPYC).", "single points of a free atom or molecule in VASP, in several spin states (r²SCAN) (1 atoms): 33 s on 16 vCPUs (AMD EPYC).", "a leg of a r²SCAN trajectory in VASP (65 atoms): 7,028 s on 32 vCPUs (AMD EPYC).", "single points in VASP (r²SCAN, r²SCAN+rVV10, PBEsol, RPBE), 2 runs (64 to 65 atoms): 1,157 to 1,292 s each on 32 vCPUs (AMD EPYC, Intel Xeon).", "single points of a free atom or molecule in VASP, in several spin states (r²SCAN, r²SCAN+rVV10, PBEsol, RPBE) (1 atoms): 79 s on 16 vCPUs (AMD EPYC).", "r²SCAN single point in VASP, with Bader's charges by critic2 (64 atoms): 726 s on 32 vCPUs (Intel Xeon)."]}